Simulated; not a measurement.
{"formula": "La2FeAlO6", "space_group": "R-3", "property": "effective masses", "method": {"name": "r²SCAN+U without spin–orbit coupling or phonons, as the bare bands' conductivity masses, averaged over each edge's carriers at 300 K", "program": "The DFT code and BoltzTraP2 26.3.1"}, "notes": ["A carrier's mass is the harmonic mean over directions.", "The distance to the next band is the least at one k-point, among the states within 0.1 eV of the edge.", "The masses are averaged over magnetic domains.", "The moments are held in their order, which a real crystal may have lost at 300 K. Another order, even of nearly the same energy, can halve or double a heavy mass.", "These masses can depend strongly on the U, and with the same U two codes differed by a quarter in one of our tests. Real carriers in such a crystal may hop as small polarons, which are left out.", "The remaining notes are on the crystal's structure and ground state.", "In our tests on oxides, the gap in r²SCAN with a U missed measured ones by 0.5 eV on average, and was about as often too wide as too narrow.", "r²SCAN+U can choose the wrong magnetic order, or give one to a crystal that really has none."], "caution": "Some of these results are doubtful; see the notes after them.", "values": {"electron_mass_mₑ": 4.0, "electron_masses_by_direction_mₑ": {"in the ab plane": 4.2, "along c": 3.5}, "electron_density_of_states_mass_mₑ": 5.4, "effective_density_of_conduction_states_at_300_K_per_cm3": 3.1e+20, "distance_to_the_next_conduction_band_of_its_spin_eV": 0.1, "hole_mass_mₑ": 3.2, "hole_masses_by_direction_mₑ": {"in the ab plane": 4.4, "along c": 2.0}, "hole_density_of_states_mass_mₑ": 6.4, "effective_density_of_valence_states_at_300_K_per_cm3": 4e+20, "distance_to_the_next_valence_band_of_its_spin_eV": 0.0}, "structure": {"cell": {"a": 5.491, "c": 13.294}, "sites": [["La", "6c", 0, 0, 0.2504], ["Fe", "3a", 0, 0, 0], ["Al", "3b", 0, 0, 0.5], ["O", "18f", 0.01, 0.4496, 0.2481]], "relaxed_in": "r²SCAN+U (U = 2.5 eV on Fe)", "starting_structure": "a calculated one, made by putting other elements into a structure from the Materials Project or the Crystallography Open Database and relaxing it with the learned potential PET-OMat"}, "ground_state": {"method": "r²SCAN+U", "program": "dft", "energy_above_hull_meV_per_atom": 21, "magnetic_order": "antiferromagnetic"}, "notes_on_the_results": {"notes": ["The magnetic cell is twice as large as the crystal's primitive cell. That folds the bands, so the next band can be the same one, brought from another wavevector."], "on_the_method": {"known_error": "We have no test on magnets or on bands as narrow as its electrons' and holes', whose masses depend strongly on the functional and the U, and whose real carriers often hop as small polarons."}}, "run_times": {"this_property": ["r²SCAN+U single point with band energies, 5 runs (20 atoms, 200 k-points, spin-polarised): from 39 s (bands at 122 k-points) to 74 s (bands at 320 k-points) on 16 vCPUs (AMD EPYC), summing to 4.8 min.", "BoltzTraP2, band interpolation and Boltzmann transport (20 atoms, 12 bands, 653 irreducible k-points): 12 s on 4 vCPUs (AMD EPYC).", "Together these used 78 vCPU-minutes."]}}